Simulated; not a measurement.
{"formula": "CsSmGeSe4", "space_group": "P2_12_12_1", "property": "the band gap in LAK, TASK, mTASK or HLE17, semilocal stand-ins for a hybrid", "method": {"name": "a meta-GGA made for gaps, starting from the crystal as relaxed in r²SCAN+rVV10", "program": "VASP 6.6.1", "settings": {"functional": "mTASK"}, "run_in": "mTASK", "in_general": "Each meta-GGA is self-consistent on the ground state's structure and magnetic order, without spin–orbit coupling. Against measured gaps, our mean signed errors for s–p semiconductors and for insulators over 4.5 eV were: TASK +0.1 and −0.5 eV, mTASK +0.4 and +0.5, LAK −0.2 and −2.4, HLE17 −0.3 and −1.7, and r²SCAN −0.6 and −2.5. All were low for oxides with empty d shells, and TASK averaged −0.7 in oxides and fluorides. VASP gives the levels, and our own scripts find the band edges. Any check in GPAW calls Libxc through a wrapper of our own for LAK and HLE17, and makes some of its PAW files afresh.", "caveats": ["Our PAW files hold the 4f electrons of Sm in the core, as those of a trivalent ion, so its 4f moments and levels are left out unless a method treats that shell by name."]}, "values": {"band_gap_in_mTASK_in_eV": 2.87, "excess_of_the_least_direct_gap_over_the_band_gap_in_mTASK_in_eV": 0}, "structure": {"cell": {"a": 6.713, "b": 7.075, "c": 18.255}, "sites": [["Cs", "4a", -0.0012, 0.0085, 0.0304], ["Sm", "4a", 0.2066, 0.5165, 0.7265], ["Ge", "4a", 0.2113, 0.0186, 0.336], ["Se", "4a", 0.0541, 0.7385, 0.8568], ["Se", "4a", 0.0636, 0.5154, 0.0867], ["Se", "4a", 0.0953, 0.2574, 0.8498], ["Se", "4a", 0.1037, 0.0812, 0.2161]], "relaxed_in": "r²SCAN+rVV10", "starting_structure": "a measured one from the Crystallography Open Database"}, "notes_on_the_results": {"notes": ["Band gap in mTASK, by VASP, on the structure that r²SCAN+rVV10 gave: 2.87 eV, direct, at Γ.", "Band gap in r²SCAN+rVV10 itself, by our DFT code in the ground state: 2.05 eV, indirect, from Γ to the zone-boundary point k = (0.5, 0, 0). Here k is in the reciprocal axes of the conventional cell."]}, "run_times": {"this_calculation": ["VASP, mTASK ground state and band-edge search (28 atoms, 12 k-points): 32 min on 16 vCPUs (AMD EPYC)."]}}